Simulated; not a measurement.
{"formula": "Cs3NaIrO4", "space_group": "C2/c", "property": "relaxed structure and formation energy", "method": {"name": "r²SCAN", "program": "dft", "known_error": "On oxides and halides in our tests, it missed measured formation enthalpies by 0.07 eV per atom and volumes by 1% on average. Its competing phases and elements may have used any of our builds. Put on one zero, their energies agreed within 0.13 meV per atom in nine of ten, but about one magnetic run in fifty ended in another state."}, "notes": ["A learned potential took the relaxation's first steps, and DFT finished it. No distortion of lower symmetry was looked for, except any that an order of spins or orbitals brings, so the crystal may be unstable against one.", "The values with spin–orbit coupling rest on a further run, with no atom moved and the spins started along c. All the others leave it out.", "The hull is built from a list of measured and predicted phases of these elements, in the same method. Most of those were relaxed by a learned potential and then loosely by DFT, which in a few left the potential's cell as it was.", "In our tests the cohesive energies of 22 transition metals missed by 0.4 eV per atom on average, and a compound carries its elements' errors in proportion.", "A label such as Cs1 counts that element's sites, in the structure's order.", "The formation energy is relative to bcc Cs, bcc Na, fcc Ir and O₂ molecules.", "Our list of phases has no other structure of this formula, so none was compared.", "The magnetic orders were compared without spin–orbit coupling, which is strong on Ir, and can change which is lowest.", "r²SCAN can choose the wrong magnetic order, or give one to a crystal that really has none."], "caution": "Some of these results are doubtful; see the notes after them.", "values": {"formation_energy_eV_per_atom": -1.381, "energy_above_hull_meV_per_atom": 0, "cohesive_energy_eV_per_atom": 3.78, "band_gap_eV": 1.13, "gap_is_direct": false, "least_direct_gap_eV": 1.18, "density_g_per_cm3": 5.5, "volume_Å3_per_atom": 22.74, "magnetic_order": "antiferromagnetic", "kind_of_order_is_decided_in_this_method": true, "net_moment_μB_per_formula_unit": 0.0, "formation_energy_with_spin_orbit_eV_per_atom": -1.386, "band_gap_with_spin_orbit_eV": 1.04, "dimensions_of_bonding": 3, "is_polar": false, "nearest_neighbours_Å": {"Ir–O": 1.92, "Na–O": 2.27, "Cs–O": 2.97}, "neighbours": {"Cs1": "6 O (2 at 3.02, 2 at 3.21 and 2 at 3.32 Å)", "Cs2": "5 O at 2.97 to 3.06 Å", "Na": "4 O (2 at 2.27 and 2 at 2.28 Å) [NaO₄, with angles of 73, 113, 123 and 146°]", "Ir": "4 O at 1.92 Å [IrO₄ square]", "O1": "1 Ir at 1.92 Å, 1 Na at 2.28 Å and 4 Cs at 2.97 to 3.21 Å", "O2": "1 Ir at 1.92 Å, 1 Na at 2.27 Å and 4 Cs at 3.00 to 3.32 Å"}, "shortest_distances_of_other_pairs_Å": {"Na–Ir": 3.06, "Cs–Na": 3.59, "Cs–Ir": 3.74, "Cs–Cs": 3.85}, "lowest_mixture_of_other_formulas": [{"formula": "Cs4IrO4", "space_group": "C2/m", "share_of_atoms": 0.5, "formation_energy_eV_per_atom": -1.34, "structure_is_from": "the Materials Project"}, {"formula": "Cs2Na2IrO4", "space_group": "C2/m", "share_of_atoms": 0.5, "formation_energy_eV_per_atom": -1.395, "structure_is_from": "the Materials Project"}], "energy_above_that_mixture_meV_per_atom": -13}, "structure": {"cell": {"a": 10.879, "b": 11.039, "c": 6.859, "beta": 96.5}, "sites": [["Cs", "4e", 0, 0.0979, 0.25], ["Cs", "8f", 0.1631, 0.4207, 0.4354], ["Na", "4e", 0, 0.7729, 0.25], ["Ir", "4c", 0.25, 0.25, 0], ["O", "8f", 0.0935, 0.3262, 0.0178], ["O", "8f", 0.1656, 0.1141, 0.8733]], "relaxed_in": "r²SCAN", "before_relaxation": {"source": "a guess, made by putting other elements into another crystal's structure, and relaxing or resizing it with learned potentials", "space_group": "C2/c", "cell": {"a": 10.861, "b": 11.019, "c": 6.815, "beta": 96.82}, "sites": [["Cs", "4e", 0, 0.0974, 0.25], ["Cs", "8f", 0.1636, 0.4196, 0.4393], ["Na", "4e", 0, 0.7719, 0.25], ["Ir", "4c", 0.25, 0.25, 0], ["O", "8f", 0.0934, 0.3251, 0.0192], ["O", "8f", 0.1663, 0.1147, 0.8712]]}}, "notes_on_the_results": {"notes": ["Through its 4 O, Na shares edges with 2 Ir. Through its 4 O, Ir shares edges with 2 Na. That count leaves out Cs.", "The relaxed crystal is itself among the listed phases, one built by analogy with a form of Cs₃LiIrO₄.", "The band gap is indirect, from the zone-boundary point k = (0.5, 0.5, 0) to the zone-boundary point k = (0.5, 0.5, −0.5). The least direct gap lies at the zone-boundary point k = (0.5, 0.5, −0.5). Here k is in the reciprocal axes of the conventional cell.", "Without a U, the gap in r²SCAN of a compound with moments on an open d shell can be several times too narrow."]}, "run_times": {"relaxation_and_ground_state": ["The learned potential PET-MAD, first guess at the structure, which DFT may not use (18 atoms): 9 s on 4 vCPUs (Intel Xeon).", "r²SCAN single point, 5 runs (18 atoms): from 7 s (30 k-points, light settings) to 36 s (24 k-points, spin-polarised) on 4 vCPUs, summing to 74 s.", "r²SCAN single point, 10 runs (spin-polarised): from 6 s (18 atoms, 30 k-points, light settings) to 19 s (18 atoms, 108 k-points) on 16 vCPUs (AMD EPYC), summing to 1.9 min.", "r²SCAN relaxation (18 atoms, 48 k-points, spin-polarised, 6 steps): 11 s on 16 vCPUs (AMD EPYC).", "r²SCAN single point with band energies, 3 runs (18 atoms, spin-polarised): from 29 s (108 k-points, bands at 102 k-points) to 41 s (108 k-points, bands at 139 k-points) on 16 vCPUs, summing to 1.7 min.", "r²SCAN+SOC single point with band energies (18 atoms, 16 k-points, bands at 18 k-points): 23 s on 16 vCPUs (AMD EPYC).", "Together these used 72 vCPU-minutes."]}}